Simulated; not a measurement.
{"formula": "Cu8Zn3", "space_group": "C2/m", "property": "optical response and colour of a metal", "method": {"name": "r²SCAN", "program": "dft", "known_error": "In our tests on 21 metals, its reflectance near 633 nm missed the measured one by 4 percentage points in the median, but by 19 to 28 in copper, TiN and AuAl₂, and in an earlier test by 38 in VN."}, "notes": ["The spectrum is that of independent particles, without local fields or spin–orbit coupling. The free electrons' damping isn't calculated, but taken as 0.1 eV. The transitions between bands are smeared by 0.1 eV, and their lifetimes, which would smooth peaks and dips, are left out.", "A reflectance is a flat surface's at normal incidence, and the colour is that of its mirror reflection in daylight. They and ε are means over polarisations. The film is free-standing and has that mean ε, and the sunlight is AM1.5G. The sphere is far smaller than the wavelength, and a value for a range is a mean over photon energy. The dip is the lowest clear local minimum from 390 to 750 nm, and its place is only rough.", "r²SCAN puts the filled d bands of Cu too high, so any transitions from them begin too low, in a true metal by some tenths of an eV.", "The lowest plasmon is taken as the first energy at which ε₁ rises through zero with an ε₂ under 2, or under 5 if that zero is sharp. The strongest peak of energy loss can lie far higher. Over 8 eV ε₁ often grazes zero, so the plasmon can be many eV wide, and another zero could have counted. Its energy hasn't been tested against measurement."], "values": {"unscreened_plasma_energy_of_free_electrons_eV": 9.03, "least_unscreened_plasma_energy_over_polarisations_eV": 8.43, "polarisation_of_plasmon_and_onset": "in the direction in which the crystal conducts best", "lowest_plasmon_eV": 10.55, "interband_onset_eV": null, "reflectance_percent": {"450 nm": 45, "550 nm": 80, "633 nm": 94, "650 nm": 95}, "permittivity_at_633_nm": {"ε1": -16, "ε2": 2.1}, "dip_in_reflectance": {"wavelength_nm": 420, "reflectance_percent": 40}, "interband_ε2": {"0.5 eV": 40, "0.75 eV": 9.6, "1 eV": 4.7, "1.25 eV": 2.7, "1.5 eV": 1.6, "2 eV": 1.1, "3 eV": 7.6, "5 eV": 6.0}, "plasmonic_quality_−ε1/ε2_at_633_nm": 7.6, "colour_CIELAB": {"L*": 92, "a*": 1, "b*": 29, "C*": 29}, "sunlight_absorbed_by_an_opaque_piece_percent": 15, "daylight_through_a_10_nm_film_percent": 55, "width_of_hyperbolic_range_eV": 0.0, "absorption_of_a_small_sphere_in_water_um2_per_um3": {"400 to 700 nm": 30, "700 to 1350 nm": 0.51}, "mean_interband_ε2_from_800_to_2500_nm": 7.9}, "structure": {"cell": {"a": 8.108, "b": 3.626, "c": 9.273, "beta": 105.17}, "sites": [["Cu", "4i", 0.1817, 0, 0.2715], ["Cu", "4i", 0.2733, 0, 0.9106], ["Cu", "4i", 0.3636, 0, 0.5466], ["Cu", "4i", 0.4551, 0, 0.1824], ["Zn", "2a", 0, 0, 0], ["Zn", "4i", 0.0938, 0, 0.6392]], "relaxed_in": "r²SCAN", "starting_structure": "a calculated one from the Alexandria database"}, "ground_state": {"method": "r²SCAN", "program": "dft", "energy_above_hull_meV_per_atom": 3, "magnetic_order": "none"}, "notes_on_the_results": {"notes": ["The free electrons' plasma energy is 9.03 eV (9.5 nearly perpendicular to the bc plane, 9.1 along b and 8.4 at 6° from c). The plasmon is given for light polarised in the direction in which the crystal conducts best. With the transitions between bands, the lowest plasmon lies at 10.55 eV, where that polarisation's ε₁ rises through zero and ε₂, with the free electrons' part, is 1.7.", "Up to 8 eV, the mean ε₂ of the transitions between bands has a local peak of 8.7 at 3.4 eV. For light polarised in the direction in which the crystal conducts best, the ε₂ of the transitions between bands is already over 1 at 0.3 eV, the lowest energy that is looked at, so no onset is given. But it falls under 1 higher up. Counting only energies below 5 eV, it stays there longest from 1.24 eV, and that stretch ends at 2.00 eV. A clear window, in which it stays under 1 just above the plasmon, is looked for only where the plasmon lies under 5 eV.", "Between 0.5 and 5 eV, a small sphere of it in water absorbs with its most prominent peak at 2.59 eV, where its cross-section for each volume is 54 μm² per μm³ and ε is −4.2 + 4.9i. By 5 eV that cross-section has risen further, to 88. The sphere's plasmon needs ε₁ near −3.5 and a small ε₂."]}, "run_times": {"this_property": ["r²SCAN single point with independent-particle optics (11 atoms, 480 k-points, 240-point k-mesh for the optics, 140 bands, k·p interpolation between the k-points): 71 s on 16 vCPUs (AMD EPYC)."]}}